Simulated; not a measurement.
{"formula": "Ba2SnSbTe5", "space_group": "Cmc2_1", "property": "band gap", "method": {"name": "HSE06, without phonons or spin–orbit coupling, but for the values that name the coupling", "program": "dft", "known_error": "In our tests HSE06 closed several narrow gaps, of up to 0.3 eV, and an optical one of 0.75 eV. A zero can also be false where the real crystal has a lower symmetry."}, "notes": ["The calculation keeps the crystal's symmetry, so it could miss a gap that needs orbitals or charges to order, or atoms to pair."], "structure": {"cell": {"a": 4.902, "b": 20.15, "c": 13.396}, "sites": [["Ba", "4a", 0, 0.1141, 0], ["Ba", "4a", 0, 0.1253, 0.3793], ["Sn", "4a", 0, 0.4361, 0.2382], ["Sb", "4a", 0, 0.2166, 0.6631], ["Te", "4a", 0, 0.0446, 0.6367], ["Te", "4a", 0, 0.2848, 0.0241], ["Te", "4a", 0, 0.3069, 0.3256], ["Te", "4a", 0, 0.357, 0.6877], ["Te", "4a", 0, 0.4977, 0.921]], "relaxed_in": "r²SCAN+rVV10", "starting_structure": "a calculated one from the Alexandria database"}, "values": {"band_gap_eV": 0.0, "band_gap_with_spin_orbit_eV": 0.0}, "ground_state": {"method": "r²SCAN+rVV10", "program": "dft", "energy_above_hull_meV_per_atom": 33, "band_gap_eV": 0.0, "band_gap_with_spin_orbit_eV": 0.0, "magnetic_order": "none"}, "notes_on_the_results": {"notes": ["When HSE06 is made self-consistent with spin–orbit coupling, there is still no gap."]}, "run_times": {"this_property": ["HSE06 single point with band energies (18 atoms, 24 k-points, bands at 8 k-points): 62 s on 32 vCPUs (Intel Xeon).", "r²SCAN+SOC single point with band energies (18 atoms, 81 k-points, with a search for the band edges over many further k-points): 2.4 min on 16 vCPUs (Intel Xeon).", "HSE06+SOC single point with band energies (18 atoms, 24 k-points, bands at 5 k-points): 31 min on 8 vCPUs (Intel Xeon).", "r²SCAN single point (18 atoms, 20 k-points): 31 s on 4 vCPUs (Intel Xeon).", "r²SCAN single point (18 atoms, 144 k-points): 23 s on 16 vCPUs (Intel Xeon).", "r²SCAN single point with band energies (18 atoms, 80 k-points, bands at 99 k-points): 66 s on 16 vCPUs (Intel Xeon).", "Together these used 5.8 vCPU-hours."]}}